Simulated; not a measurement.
{"formula": "Pt", "space_group": "Fm-3m", "property": "dilute substitutional solute", "of": {"solute": "Ge"}, "method": {"name": "r²SCAN supercell, relaxed in a fixed cell and corrected for its strain", "program": "dft", "known_error": "In pure non-magnetic metals, plain r²SCAN missed 22 measured heats of solution by 0.13 eV on average and up to 0.5, 32 changes of volume by 0.6 Å³ and up to 3.8, with transition metals' the worst, and 18 bindings with a vacancy by 0.07 eV and up to 0.2, and all three heats at saturation were 0.3 to 0.7 eV too high."}, "notes": ["One atom of Ge took the place of one of Pt in a supercell of 48 atoms that repeats every 9.7 Å, and the atoms were relaxed in the fixed cell.", "No site between the atoms was calculated. Each relaxation kept its starting symmetry, so a lower form with less would have been missed. Zero-point motion and the entropy of vibrations are left out.", "The values leave out spin–orbit coupling."], "caution": "The crystal's structure or ground state is in some doubt; see the notes after the results.", "values": {"replaces": "Pt", "heat_of_solution_from_its_element_eV": -0.8, "heat_of_solution_at_saturation_eV": 0.49, "change_of_volume_Å3_per_solute_atom": -0.6, "strongest_binding_with_a_neighbouring_vacancy_eV": 0.27}, "structure": {"cell": {"a": 3.94}, "sites": [["Pt", "4a", 0, 0, 0]], "relaxed_in": "r²SCAN", "starting_structure": "a measured one from the Crystallography Open Database"}, "ground_state": {"method": "r²SCAN", "program": "dft", "energy_above_hull_meV_per_atom": 0, "magnetic_order": "none"}, "notes_on_the_results": {"notes": ["Its heat of solution is −0.80 eV, counted from Ge (space group Fd-3m), so dissolving it gives off heat. At saturation the heat is 0.49 eV, with a chemical potential, counted from the element at 0 K, of −1.28 eV for Ge, in equilibrium with solid Pt₂Ge (structure by analogy). That heat depends on how stable solid Pt₂Ge really is, for which only a predicted structure was used. The higher that is, the less dissolves.", "Relaxing moves the nearest atoms: 12 Pt by 0.03 Å inwards on average. By the cell's stress and the host's bulk modulus, each atom of Ge would shrink the crystal by 0.6 Å³, or 4% of a mean atom's volume. No moment was put on the solute.", "Its binding energy with a vacancy of Pt at 2.79 Å is 0.27 eV, so they attract. There the Ge moves 0.20 Å towards the empty site. That is counted from the solute and the vacancy in cells of their own, with every cell corrected for its strain.", "The remaining notes are on the crystal's structure and ground state.", "Learned potentials relaxed some other structures of this formula and put them higher, and DFT didn't calculate them, so one may still be lower."]}, "run_times": {"this_property": ["Choice of a supercell: 4 s on 16 vCPUs (AMD EPYC).", "r²SCAN single point, 3 runs (1 atom, 10,080 k-points): 39 to 46 s each on 4 vCPUs (AMD EPYC), summing to 2.1 min.", "r²SCAN single point, 6 runs: from 70 s (47 atoms, 3×3×3 k-mesh, spin-polarised) to 4.5 min (47 atoms, 210 k-points) on 16 vCPUs (AMD EPYC), summing to 16 min.", "r²SCAN relaxation in a fixed cell, 6 runs (3×3×3 k-mesh): from 29 s (48 atoms, 4 steps) to 88 s (47 atoms, 5 steps) on 16 vCPUs (AMD EPYC), summing to 5.5 min.", "Together these used 5.8 vCPU-hours.", "Its runs, timed or not, include those on the perfect crystal, but not any shared ones behind its elements' energies and its competing phases."]}}